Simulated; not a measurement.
{"formula": "C16H21NO2", "space_group": "P2_1", "property": "refractive index and optical absorption", "method": {"name": "r²SCAN+rVV10 by independent particles, moved to HSE06's gap, without excitons, local fields, phonons or spin–orbit coupling", "program": "dft", "known_error": "In our tests on three crystals of molecules or rare-gas atoms the refractive index was 6 to 9% too high, partly because their relaxed cells are denser than the measured ones."}, "notes": ["Local fields, which are strong in a molecule or a molecular ion, would lower the index most along its bonds, and can halve the birefringence, though they hardly changed a carbonate's.", "The onsets rest on HSE06's gap, which is too narrow in such crystals, and leave out excitons, which lower a real edge and so take back much of that error, or reverse it. In our two tests, that gap lay 0.3 and 0.4 eV above the measured edge of absorption.", "The remaining notes are on the crystal's structure and ground state.", "In a crystal of molecules, the gap in r²SCAN+rVV10 was typically 35 to 45% narrower than by G₀W₀ in our tests."], "structure": {"cell": {"a": 10.827, "b": 5.252, "c": 11.688, "beta": 98.01}, "sites": [["C", "2a", 0.017, 0, 0.1087], ["C", "2a", 0.0144, 0.9483, 0.7727], ["C", "2a", 0.1049, 0.3651, 0.2147], ["C", "2a", 0.102, 0.5842, 0.8788], ["C", "2a", 0.1207, 0.1402, 0.1559], ["C", "2a", 0.1188, 0.8092, 0.8194], ["C", "2a", 0.1359, 0.5326, 0.5517], ["C", "2a", 0.2097, 0.7807, 0.554], ["C", "2a", 0.2301, 0.8612, 0.4328], ["C", "2a", 0.2493, 0.9021, 0.8099], ["C", "2a", 0.3159, 0.9607, 0.93], ["C", "2a", 0.3347, 0.7728, 0.6332], ["C", "2a", 0.4274, 0.5702, 0.6067], ["C", "2a", 0.4492, 0.6649, 0.8128], ["C", "2a", 0.4802, 0.0534, 0.281], ["C", "2a", 0.4866, 0.4006, 0.1307], ["H", "2a", 0.0286, 0.8257, 0.062], ["H", "2a", 0.0267, 0.1245, 0.7272], ["H", "2a", 0.0409, 0.563, 0.5084], ["H", "2a", 0.1308, 0.464, 0.6391], ["H", "2a", 0.1416, 0.8849, 0.3765], ["H", "2a", 0.1538, 0.9296, 0.5881], ["H", "2a", 0.1857, 0.4764, 0.2495], ["H", "2a", 0.1829, 0.4749, 0.9158], ["H", "2a", 0.2139, 0.0747, 0.1476], ["H", "2a", 0.1774, 0.384, 0.5038], ["H", "2a", 0.243, 0.0828, 0.7614], ["H", "2a", 0.2801, 0.0422, 0.4339], ["H", "2a", 0.2694, 0.1129, 0.9705], ["H", "2a", 0.285, 0.7191, 0.3935], ["H", "2a", 0.3229, 0.7936, 0.9865], ["H", "2a", 0.3785, 0.9633, 0.6274], ["H", "2a", 0.3784, 0.3896, 0.5888], ["H", "2a", 0.3972, 0.1678, 0.2863], ["H", "2a", 0.4448, 0.5292, 0.8833], ["H", "2a", 0.4492, 0.8594, 0.2602], ["H", "2a", 0.4732, 0.6187, 0.5321], ["O", "2a", 0.3782, 0.4579, 0.1302], ["O", "2a", 0.4401, 0.0549, 0.9226], ["N", "2a", 0.3223, 0.7167, 0.7539]], "relaxed_in": "r²SCAN+rVV10", "starting_structure": "a measured one from the Crystallography Open Database"}, "values": {"refractive_index_at_long_wavelengths": 1.67, "electronic_permittivity": 2.78, "refractive_index_at_589_nm": 1.69, "refractive_index_at_589_nm_by_polarisation": {"perpendicular to the ab plane": 1.62, "along b": 1.69, "along a": 1.77}, "birefringence_at_long_wavelengths": 0.138, "birefringence_at_589_nm": 0.152, "abbe_number": 40, "onset_of_direct_absorption_at_1_per_μm_eV": 5.0, "onset_above_band_gap_eV": 0.12, "onset_of_direct_absorption_at_10_per_μm_eV": 5.77, "direct_absorption_at_589_nm_per_μm": 0, "efficiency_of_an_ideal_solar_cell_0.5_μm_thick_by_direct_absorption_percent": 0.0}, "ground_state": {"method": "r²SCAN+rVV10", "program": "dft", "energy_above_hull_meV_per_atom": 142, "magnetic_order": "none"}, "notes_on_the_results": {"notes": ["Every transition is moved up by 1.08 eV, which makes the least direct gap 4.97 eV, as in HSE06. The band gap in HSE06 is 4.88 eV, and without phonons nothing is absorbed between the two.", "The transition across r²SCAN+rVV10's least direct gap, at Γ, is weak: its Kane energy 2|p|²/m is 0.04 eV, as a mean over polarisations. The first transition at that point whose mean Kane energy is 1 eV or more lies 0.81 eV higher.", "The polarisations' onsets lie close together: their spread, from where one reaches 1 per μm to where all do, is 0.06 eV.", "Up to 12 eV, the mean ε₂, smoothed by 0.1 eV, has peaks of 0.27 at 5.2 eV, 4.4 at 6.3 eV and 0.99 at 7.6 eV.", "The remaining notes are on the crystal's structure and ground state.", "Its volume ends 8% smaller than in the measured structure from which it began. The calculation leaves out thermal and zero-point expansion."]}, "run_times": {"this_property": ["HSE06 single point with band energies (80 atoms, 8 k-points, bands at 6 k-points): 73 s on 32 vCPUs (Intel Xeon).", "r²SCAN+rVV10 single point with independent-particle optics (80 atoms, 30 k-points, 275 bands, k·p interpolation between the k-points): 2.6 min on 16 vCPUs (Intel Xeon).", "r²SCAN+rVV10 single point with independent-particle optics (80 atoms, 30 k-points, 1 k-point for the optics, 114 empty bands): 68 s on 16 vCPUs (Intel Xeon).", "Together these used 98 vCPU-minutes."]}}